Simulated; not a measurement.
{"series": "CH3CH2CHCH2*, on the clean faces of conductors", "what_changes": "the face", "about": "These values are gathered from the members' own records, and the series may have further members that aren't given here. A pair of members is compared in the methods that have both. The methods disagree on it if two put it in opposite orders, each by more than any stated margin, and it's otherwise too close to tell if one is within that margin. Signs are counted likewise. A percentage is null where the mean size is within the margin. Agreement between methods doesn't show that they're right.", "quantities": [{"quantity": "the energy of CH3CH2CHCH2(g) → CH3CH2CHCH2*, in eV", "methods_and_checks": ["Plane-wave PAW DFT. rev-vdW-DF2 made the structures and vibrations, from starts that learned potentials proposed, and r²SCAN+rVV10, optB88-vdW and RPBE are single points on those structures. optB88-vdW is close kin to rev-vdW-DF2, so their agreement shows little, and RPBE has no dispersion, so it binds large fragments too weakly. A star marks what is adsorbed. Each fragment is alone in its cell on a clean face, where a film that grows is crowded and rough. Energies are electronic, with no zero-point energy unless they say so. Against 9 binding energies of H, O and small molecules on Ru, Rh and Ir, derived from measurements, the mean absolute error was 0.33 eV (29% of the mean size) in rev-vdW-DF2, 0.49 (43%) in r²SCAN+rVV10, 0.33 (29%) in optB88-vdW and 0.29 (25%) in RPBE. In rev-vdW-DF2, all of them were too strong. RPBE's error is mostly that of NH₃ and two alkanes, which it binds too weakly or not at all. In rev-vdW-DF2, 7 differences between them of over 0.2 eV (0.61 on average) were 25% off, and 100% had the right sign. So rev-vdW-DF2 missed our pass mark (0.2 eV and 25%, with differences under 50% off and 85% right in sign). Trends between faces are barely tested. No measured case had a halogen, a precursor or a large ligand, or was on Mo or a compound."], "members": [{"member": "Ir(100)", "rev-vdW-DF2": -1.78, "r²SCAN+rVV10": -2.07, "optB88-vdW": -1.74, "RPBE": -0.6}, {"member": "Ir(111)", "rev-vdW-DF2": -1.42, "r²SCAN+rVV10": -1.67, "optB88-vdW": -1.41, "RPBE": -0.35}, {"member": "Ir(211)", "rev-vdW-DF2": -2.12, "r²SCAN+rVV10": -2.44, "optB88-vdW": -2.09, "RPBE": -1.02}, {"member": "Mo(110)", "rev-vdW-DF2": -1.88, "r²SCAN+rVV10": -2.16, "optB88-vdW": -1.78, "RPBE": -0.64}, {"member": "PtSi(011)", "rev-vdW-DF2": -1.82, "r²SCAN+rVV10": -2.17, "optB88-vdW": -1.83, "RPBE": -0.98}, {"member": "Rh(100)", "rev-vdW-DF2": -1.53, "r²SCAN+rVV10": -1.83, "optB88-vdW": -1.52, "RPBE": -0.31}, {"member": "Rh(111)", "rev-vdW-DF2": -1.36, "r²SCAN+rVV10": -1.69, "optB88-vdW": -1.29, "RPBE": -0.07}, {"member": "Rh(211)", "rev-vdW-DF2": -1.79, "r²SCAN+rVV10": -2.13, "optB88-vdW": -1.73, "RPBE": -0.69}, {"member": "Ru(0001)", "rev-vdW-DF2": -1.59, "r²SCAN+rVV10": -1.92, "optB88-vdW": -1.46, "RPBE": -0.28}, {"member": "Ru(10-11)", "rev-vdW-DF2": -1.74, "r²SCAN+rVV10": -2.06, "optB88-vdW": -1.63, "RPBE": -0.47}, {"member": "Ru(10-15)", "rev-vdW-DF2": -2.0, "r²SCAN+rVV10": -2.34, "optB88-vdW": -1.93, "RPBE": -0.89}], "agreement": {"margin": 0.05, "all methods but RPBE": {"on_each_member's_sign": {"agree": 11, "disagree": 0}, "on_each_pair's_order": {"agree": 44, "disagree": 1, "too_close_to_tell": 10}}, "all methods": {"on_each_member's_sign": {"agree": 11, "disagree": 0}, "on_each_pair's_order": {"agree": 41, "disagree": 4, "too_close_to_tell": 10}}, "r²SCAN+rVV10 against rev-vdW-DF2": {"on_each_member's_sign": {"agree": 11, "disagree": 0}, "on_each_pair's_order": {"agree": 47, "disagree": 0, "too_close_to_tell": 8}, "mean_difference": -0.314, "mean_absolute_difference_as_percent_of_the_mean_size": 18.1, "mean_absolute_difference_in_changes_between_members_as_percent_of_their_mean_size": 12.5}, "optB88-vdW against rev-vdW-DF2": {"on_each_member's_sign": {"agree": 11, "disagree": 0}, "on_each_pair's_order": {"agree": 45, "disagree": 1, "too_close_to_tell": 9}, "mean_difference": 0.0564, "mean_absolute_difference_as_percent_of_the_mean_size": 3.4, "mean_absolute_difference_in_changes_between_members_as_percent_of_their_mean_size": 19.3}, "RPBE against rev-vdW-DF2": {"on_each_member's_sign": {"agree": 11, "disagree": 0}, "on_each_pair's_order": {"agree": 42, "disagree": 3, "too_close_to_tell": 10}, "mean_difference": 1.16, "mean_absolute_difference_as_percent_of_the_mean_size": 66.9, "mean_absolute_difference_in_changes_between_members_as_percent_of_their_mean_size": 53.8}}}]}